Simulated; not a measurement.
{"formula": "Cs3SbS3", "space_group": "P2_13", "property": "surface energy and band edges", "of": {"face": "(1 0 0)", "termination": "S, with 2 Cs at 0.10 Å beneath it as cut"}, "method": {"name": "r²SCAN+rVV10 on a slab, with HSE06 for the band edges that are marked so", "program": "dft", "known_error": "In our tests on ten faces, ionisation energies were on average 0.4 eV off in HSE06 and 0.8 in r²SCAN, and up to 1.1 and 1.7 too low (MgO), and seven faces' affinities 0.3 and 0.4 eV off on average, and up to 0.9 and 1.2; the surface energy is untested."}, "notes": ["The band edges are the crystal's own, and leave out the face's states in the gap.", "The cut breaks 11.5 Cs–S (3.41 to 3.88 Å) bonds per nm², for the two new faces together.", "The slab is bare and stoichiometric. A learned potential (PET-OMat) chose its cut and starting positions, from which r²SCAN+rVV10 relaxed it, with its middle held. A reconstruction may have been missed.", "The values leave out spin–orbit coupling.", "The remaining notes are on the crystal's structure and ground state.", "The gap in r²SCAN+rVV10 is typically 20 to 30% too narrow, by our tests."], "caution": "The crystal's structure or ground state is in some doubt; see the notes after the results.", "values": {"surface_energy_J_per_m2": 0.25, "ionisation_energy_eV": 3.88, "electron_affinity_eV": 0.92, "ionisation_energy_hse06_eV": 4.22, "electron_affinity_hse06_eV": 0.69, "gap_at_face_eV": 2.78, "filled_surface_states_above_valence_top_eV": 0.18, "tensile_surface_stress_averaged_over_directions_N_per_m": 0.3, "outer_atoms_move_out_from_slab_middle_A": {"S": -0.05}}, "structure": {"cell": {"a": 10.214}, "sites": [["Cs", "4a", 0.0595, 0.0595, 0.0595], ["Cs", "4a", 0.5636, 0.5636, 0.5636], ["Cs", "4a", 0.8197, 0.8197, 0.8197], ["Sb", "4a", 0.279, 0.279, 0.279], ["S", "12b", 0.0515, 0.2582, 0.3467]], "relaxed_in": "r²SCAN+rVV10", "starting_structure": "a calculated one from the Materials Project", "slab": {"atoms": 84, "thickness_A": 30.6, "surface_cell": {"a": 10.21, "b": 10.21, "gamma": 90.0}}}, "ground_state": {"method": "r²SCAN+rVV10", "program": "dft", "energy_above_hull_meV_per_atom": 0, "magnetic_order": "none"}, "notes_on_the_results": {"notes": ["The remaining notes are on the crystal's structure and ground state.", "Learned potentials relaxed some other structures of this formula and put them higher, and DFT didn't calculate them, so one may still be lower."]}, "run_times": {"this_property": ["The learned potential PET-OMat, first guess at the structure, which DFT may not use (28 atoms): 16 s on 4 vCPUs (Intel Xeon).", "The learned potential PET-OMat, screening and relaxations of candidate slabs, 4 runs (at most 128 atoms): from 1.9 min (1 face) to 7.8 min (8 faces) on 16 vCPUs (AMD EPYC), summing to 16 min.", "r²SCAN+rVV10 relaxation in a fixed cell, 7 runs (cell with vacuum): from 52 s (56 atoms, 4 k-points, 5 steps) to 3.4 min (84 atoms, 8 k-points, 6 steps) on 16 vCPUs, summing to 13 min.", "r²SCAN+rVV10 relaxation in a fixed cell (140 atoms, 8 k-points, cell with vacuum, 12 steps): 7.7 min on 32 vCPUs (AMD EPYC).", "r²SCAN+rVV10 single point, 5 runs: from 22 s (28 atoms, 12 k-points) to 2.2 min (56 atoms, 4 k-points, cell with vacuum) on 4 vCPUs, summing to 5.0 min.", "r²SCAN+rVV10 single point, 11 runs: from 36 s (56 atoms, 4 k-points, cell with vacuum) to 4.7 min (84 atoms, 16 k-points, cell with vacuum) on 16 vCPUs, summing to 20 min.", "r²SCAN+rVV10 single point, 2 runs (cell with vacuum): 3 s (56 atoms, 4 k-points) and 4 s (84 atoms, 2 k-points) on one H100 GPU.", "r²SCAN+rVV10 single point (140 atoms, 18 k-points, cell with vacuum): 5.3 min on 32 vCPUs (AMD EPYC).", "r²SCAN+rVV10 single point with band energies, 3 runs: from 10 s (28 atoms, 3×3×3 k-mesh, bands at 1 k-point) to 3.2 min (84 atoms, 4 k-points, bands at 12 k-points, cell with vacuum) on 16 vCPUs (AMD EPYC), summing to 6.0 min.", "r²SCAN+rVV10 single point with band energies (140 atoms, 18 k-points, bands at 9 k-points, cell with vacuum): 7.2 min on 32 vCPUs (AMD EPYC).", "r²SCAN+rVV10 single point with band energies (28 atoms, 2×2×2 k-mesh, bands at 1 k-point): 22 s on 4 vCPUs (AMD EPYC).", "HSE06 single point with band energies (28 atoms, 3×3×3 k-mesh, bands at 2 k-points): 57 s on 32 vCPUs (AMD EPYC).", "HSE06 single point, 2 runs (cell with vacuum): 3.1 min (56 atoms, 4 k-points) and 5.7 min (84 atoms, 2 k-points) on 16 vCPUs (AMD EPYC).", "Together these used 29 vCPU-hours and 8 s of an H100.", "These runs were for 6 cuts of its faces together."]}}